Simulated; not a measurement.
{"formula": "C6H4CaN2O5", "space_group": "P2_1/c", "property": "orbital make-up of the electronic states", "method": {"name": "r²SCAN+rVV10, with Löwdin's projections of the states", "program": "our DFT code", "known_error": "In our tests on 61 crystals, our DFT code and VASP agreed within 0.05 eV on a centre and 1 point on a share nine times in ten, but another choice of orbitals often changes a share by 10 to 60% of itself, and typically moves a centre by 0.1 eV, or by 0.3 for an early metal's d and 0.7 for a metal's p."}, "notes": ["Our DFT code projects the states on free atoms' orbitals, made orthogonal by Löwdin's method, and our own script averages over energy, so counts and shares are approximate.", "A shell's centre is the mean energy of the middle 80% of its filled states, over all its element's atoms, and its marks are the means around their 10% and 90% points. Its count includes its share of the bonds, so a formally empty shell has one too.", "Energies are from the valence-band top, and states are counted down to −12 eV. A shell may have gaps between its marks, so its centre is a mean and needn't be a level. Weight in a distant band can pull a mark far out, and the centre too.", "The shares of the highest filled and the lowest empty state are means over any states that are degenerate with them. Those within 0.3 eV can differ, since a flatter band nearby can outweigh that state.", "The rest of the states lies in shells that aren't named, such as most elements' outer s, or in no orbital, as between the atoms. Most metals' empty p shells aren't projected on, so their neighbours' counts and shares take in part of that weight.", "The empty d shell of Ca is projected on for the shares, and not for the counts.", "The d shell of Ca is wide enough to take in part of the neighbours' states, so its weight in the filled states can be too high.", "The remaining notes are on the crystal's structure and ground state.", "The gap in r²SCAN+rVV10 is typically 20 to 30% too narrow, by our tests."], "caution": "Some of these results are doubtful; see the notes after them.", "values": {"filled_shells": {"C 2p": {"electrons_per_atom": 2.4, "centre_eV": -5.57, "lower_mark_eV": -10.5, "upper_mark_eV": -1.0}, "O 2p": {"electrons_per_atom": 4.8, "centre_eV": -2.89, "lower_mark_eV": -6.8, "upper_mark_eV": -0.4}, "N 2p": {"electrons_per_atom": 3.6, "centre_eV": -4.07, "lower_mark_eV": -9.8, "upper_mark_eV": -0.8}, "H 1s": {"electrons_per_atom": 0.5, "centre_eV": -6.16, "lower_mark_eV": -9.6, "upper_mark_eV": -3.2}}, "shares_within_0.3_eV_of_the_valence_band_top_percent": {"O 2p": 55, "N 2p": 20, "C 2p": 16, "H 1s": 1, "Ca 3d": 1, "the rest": 7}, "shares_within_0.3_eV_of_the_conduction_band_bottom_percent": {"N 2p": 47, "C 2p": 41, "O 2p": 7, "Ca 3d": 1, "the rest": 3}, "shares_of_the_highest_filled_state_percent": {"O 2p": 63, "N 2p": 15, "C 2p": 14, "H 1s": 1, "Ca 3d": 1, "the rest": 6}, "shares_of_the_lowest_empty_state_percent": {"C 2p": 44, "N 2p": 42, "O 2p": 8, "Ca 3d": 1, "the rest": 4}}, "structure": {"cell": {"a": 6.744, "b": 12.01, "c": 10.282, "beta": 113.39}, "sites": [["Ca", "4e", 0.1394, 0.0847, 0.4028], ["C", "4e", 0.0654, 0.6866, 0.7729], ["C", "4e", 0.1602, 0.73, 0.3923], ["C", "4e", 0.2037, 0.5456, 0.456], ["C", "4e", 0.2992, 0.7408, 0.0303], ["C", "4e", 0.349, 0.5748, 0.591], ["C", "4e", 0.351, 0.6228, 0.0843], ["O", "4e", 0.0573, 0.2251, 0.8454], ["O", "4e", 0.1222, 0.5873, 0.7986], ["O", "4e", 0.1976, 0.5621, 0.0836], ["O", "4e", 0.2966, 0.1992, 0.6045], ["O", "4e", 0.4556, 0.0945, 0.3675], ["N", "4e", 0.1132, 0.6231, 0.3575], ["N", "4e", 0.3966, 0.6809, 0.6268], ["H", "4e", 0.1594, 0.0403, 0.9248], ["H", "4e", 0.2632, 0.2251, 0.0727], ["H", "4e", 0.406, 0.2, 0.7035], ["H", "4e", 0.4261, 0.5132, 0.6729]], "relaxed_in": "r²SCAN+rVV10", "starting_structure": "a measured one from the Crystallography Open Database"}, "ground_state": {"method": "r²SCAN+rVV10", "program": "our DFT code", "energy_above_hull_meV_per_atom": 193, "magnetic_order": "none"}, "notes_on_the_results": {"notes": ["What a shell has below the lowest energy that is counted, as in the 2s bands of N, O and F, is left out, so its count can be short. That limit may run through a band here, so the marks and centres of C 2p may depend on it."]}, "run_times": {"this_property": ["Our DFT code, r²SCAN+rVV10 single point with density of states, 2 runs (72 atoms, 36 k-points, 270-point k-mesh for the density of states): 5.9 to 6.4 min each on 16 vCPUs (AMD EPYC).", "Of these, the runs added for the analysis of the shells (methods run: r²SCAN+rVV10) used 1.7 vCPU-hours.", "Of these, the runs added for the analysis of the band edges (methods run: r²SCAN+rVV10) used 94 vCPU-minutes.", "A calculation may also rest on runs that weren't added for it."]}}